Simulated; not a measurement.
{"formula": "La2Cu3Ga5", "space_group": "P-4m2", "property": "optical response and colour of a metal", "method": {"name": "r²SCAN", "program": "dft", "known_error": "In our tests on 21 metals, its reflectance near 633 nm missed the measured one by 4 percentage points in the median, but by 19 to 28 in copper, TiN and AuAl₂, and in an earlier test by 38 in VN."}, "notes": ["The spectrum is that of independent particles, without local fields or spin–orbit coupling. The free electrons' damping isn't calculated, but taken as 0.1 eV. The transitions between bands are smeared by 0.1 eV, and their lifetimes, which would smooth peaks and dips, are left out.", "A reflectance is a flat surface's at normal incidence, and the colour is that of its mirror reflection in daylight. They and ε are means over polarisations. The film is free-standing and has that mean ε, and the sunlight is AM1.5G. The sphere is far smaller than the wavelength, and a value for a range is a mean over photon energy.", "r²SCAN puts the filled d bands of Cu too high, so any transitions from them begin too low, in a true metal by some tenths of an eV. r²SCAN misplaces the f levels of La, so the transitions from or to them are unreliable.", "The lowest plasmon is taken as the first energy at which ε₁ rises through zero with an ε₂ under 2, or under 5 if that zero is sharp. The strongest peak of energy loss can lie far higher. Over 8 eV ε₁ often grazes zero, so the plasmon can be many eV wide, and another zero could have counted. Its energy hasn't been tested against measurement."], "values": {"unscreened_plasma_energy_of_free_electrons_eV": 4.77, "polarisation_of_plasmon_and_onset": "none, as they are those of the mean ε", "lowest_plasmon_eV": 13.54, "interband_onset_eV": null, "reflectance_percent": {"450 nm": 50, "550 nm": 53, "633 nm": 54, "650 nm": 53}, "permittivity_at_633_nm": {"ε1": 0.17, "ε2": 19}, "interband_ε2": {"0.5 eV": 68, "0.75 eV": 30, "1 eV": 20, "1.25 eV": 18, "1.5 eV": 17, "2 eV": 19, "3 eV": 12, "5 eV": 9.2}, "colour_CIELAB": {"L*": 78, "a*": 1, "b*": 2, "C*": 3}, "sunlight_absorbed_by_an_opaque_piece_percent": 41, "daylight_through_a_10_nm_film_percent": 25, "width_of_hyperbolic_range_eV": 0.0, "absorption_of_a_small_sphere_in_water_um2_per_um3": {"400 to 700 nm": 17, "700 to 1350 nm": 6.8}, "mean_interband_ε2_from_800_to_2500_nm": 26}, "structure": {"cell": {"a": 4.284, "c": 10.22}, "sites": [["La", "2g", 0, 0.5, 0.2438], ["Cu", "1a", 0, 0, 0], ["Cu", "1b", 0.5, 0.5, 0], ["Cu", "1c", 0.5, 0.5, 0.5], ["Ga", "1d", 0, 0, 0.5], ["Ga", "2g", 0, 0.5, 0.6339], ["Ga", "2g", 0, 0.5, 0.8833]], "relaxed_in": "r²SCAN", "starting_structure": "a calculated one from the Materials Project"}, "ground_state": {"method": "r²SCAN", "program": "dft", "energy_above_hull_meV_per_atom": 18, "magnetic_order": "none"}, "notes_on_the_results": {"notes": ["The mean ε₁ first rises through zero at 1.58 eV, but with an ε₂ of 17 that is too damped to count as a plasmon. The lowest zero that is sharp, or has little loss, is the plasmon at 13.54 eV.", "The mean ε₂ of the transitions between bands is already over 1 at 0.3 eV, the lowest energy that is looked at, so no onset is given. A clear window, in which it stays under 1 just above the plasmon, is looked for only where the plasmon lies under 5 eV.", "At 633 nm, by axis, ε is 1.7 + 22i across c and −2.9 + 15i along c.", "The absorption of a small sphere of it in water has no strong, clear peak between 0.5 and 5 eV, but rises to 56 μm² per μm³ by 5 eV. The sphere's plasmon needs ε₁ near −3.5 and a small ε₂.", "From 3.14 eV to 3.77 eV, ε₁ is negative for one polarisation and positive for another, and that is the widest of several such stretches. But to count as hyperbolic it has to be larger in size than ε₂ in both, and no such range is 0.05 eV wide. Within that stretch it comes nearest at 3.40 eV, where ε is −1.5 + 10i across c and 0.91 + 11i along c.", "The remaining notes are on the crystal's structure and ground state.", "Another structure of this formula, one from Alexandria in space group Ibam, lies 18 meV per atom below the crystal."]}, "run_times": {"this_property": ["r²SCAN single point with independent-particle optics (10 atoms, 294 k-points, 147-point k-mesh for the optics, 153 bands, k·p interpolation between the k-points): 95 s on 4 vCPUs (AMD EPYC)."]}}